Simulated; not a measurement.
{"step": "TiNBr* + H* → TiN* + HBr*", "face": "TiN(100)", "about": "Part of a network of reactions for the thermal atomic layer deposition of TiN on itself. The slab was cut from the crystal at rev-vdW-DF2's lattice (a = 4.230 Å), and is 6.4 Å thick, with its lowest 50% of atoms held and N and Ti outermost. In rev-vdW-DF2 it had the lowest surface energy of 6 endings with the film's own formula, of 6 low-index faces that aren't polar, each in its smallest cell. In rev-vdW-DF2's tests of this slab with Cl, CO and an adatom, a finer k-mesh than the energies' moved an energy of adsorption by up to 0.03 eV (1.4%), a wider cell (where the site was the same) by 0.010 eV (0.5%), and more held layers by 0.12 eV (6.2%), where the percentages are of those energies' mean size. Its low work function can bring the program's warning of density in the vacuum, but 7.5 Å more vacuum moved the energies of NH₃, NH₂ and Br by under 0.001 eV (0.1% of their binding). Vibrations are taken on a rigid slab, so by the reduced mass the stretch of a bond to one of its N, other than H's, can be a quarter or more too low.", "method": "Plane-wave PAW DFT in our DFT code. rev-vdW-DF2 made the structures and vibrations, from starts that learned potentials proposed, and r²SCAN+rVV10, optB88-vdW and RPBE are single points on those structures. optB88-vdW is close kin to rev-vdW-DF2, so their agreement shows little, and RPBE has no dispersion, so it binds large fragments too weakly. A star marks what is adsorbed. Each fragment is alone in its cell on a clean face, where a film that grows is crowded and rough. Energies are electronic, with no zero-point energy unless they say so. The slab is Ti48N48, with its lowest 48 atoms held, in a cell of 1.07 nm² by 22.5 Å, with a dipole correction. Its k-mesh is 2×2 shifted for structures and 3×3 for energies, which are extrapolated from a Gaussian smearing of 0.2 eV. Each energy had a search for lower electronic states. rev-vdW-DF2's also tested for a magnet, and the other methods have spin only where it found one. Wavenumbers are with the slab held still, so by the reduced mass the stretch of a bond to one of its atoms is too low, by up to about half where that atom is much the lighter. Reactants and products are each at their lowest found, and apart, from runs that aren't among those timed here. Atoms count as bonded within 1.22 times the sum of their covalent radii plus 0.1 Å, and hollows of different stacking aren't told apart.", "search": "The learned potential PET-MAD began 36 scans and 80 guesses with the bonds half made, and refined the lowest. DFT tried 1 of the lowest paths, and a lower one may exist. Moves between sites and conformers are taken to be faster than the step. One calculator jumped between all these structures, which is the likely cause of any warning on its trajectory's energy.", "known_errors": ["Against 15 barriers of small molecules on Ru, Rh, Ir and NiAl, derived from measurements (three are those of functionals that match molecular beams, one of them RPBE), the mean absolute error was 0.41 eV (46% of the mean size) in rev-vdW-DF2, 0.50 (55%) in r²SCAN+rVV10, 0.35 (39%) in optB88-vdW and 0.16 (18%) in RPBE. On average rev-vdW-DF2 put the 7 from the gas 0.56 eV (77%) too low, the 5 splittings on the surface 0.29 eV (31%) too low and the 3 recombinations 0.28 eV (22%) too high. In rev-vdW-DF2, 29 differences between them of over 0.2 eV (0.87 on average) were 58% off, and 86% had the right sign. So rev-vdW-DF2 missed our pass mark (0.2 eV and 25%, with differences under 50% off and 85% right in sign). RPBE met it. Trends between faces are barely tested. No measured case had a halogen, a precursor or a large ligand, or was on Mo or a silicide.", "In all 26 whole reactions that were checked against tabulated enthalpies (of metal halides, carbonyls and RuO₄), all four methods put the way from the gaseous precursor to the film too far uphill, by a mean 1.6 to 1.9 eV a molecule (47% to 57% of the mean size). Their spread doesn't show this error, and how it's shared among the steps is unknown.", "A random 162 steps were searched again on PET-MAD alone, about three times as hard and from another seed. In rev-vdW-DF2 its top was over 0.1 eV lower (about 14% of a typical barrier) in 24, and that much higher in 11. Only 10 of the lower ones were converged saddles that lead to the products, and those were at most 0.5 eV lower.", "As a test of the program alone, VASP made r²SCAN+rVV10 single points on the same structures for 1099 steps of smaller fragments without spin. Its barriers differed from our DFT code's by a mean 0.004 eV (0.6% of their mean size), and by at most 0.03."], "outcome": "On the lowest proposed path DFT couldn't converge this step's saddle, so the barrier is only an estimate, which may be too high or too low. The top is no stationary point: DFT relaxed it with its reacting coordinates held where PET-MAD's path was highest, and with springs on any other bond within the adsorbate that was about to part. ", "in_rev-vdW-DF2": {"apart": {"TiNBr*": "Ti to 1 N and 4 Ti; Br to 1 Ti; N to 1 Ti", "H*": "H to 1 Ti", "TiN*": "Ti to 1 N and 4 Ti; N to 1 Ti"}, "at_the_top": {"bonds_to_the_slab_Å": {"Ti1–N(s)": [1.92], "Ti1–Ti(s)": [2.74, 2.98, 3.04, 3.14], "Br2–Ti(s)": [2.88], "N3–Ti(s)": [1.89]}, "own_bonds_Å": {"Ti1–N3": 1.73, "Br2–H4": 1.53}, "bader_charge_e": -0.28, "bader_charges_e": {"Ti1": 1.08, "Br2": -0.43, "N3": -1.2, "H4": 0.27}, "work_function_eV": {"clean": 3.17, "with_it": 3.79}, "d_band_centre_of_the_bonded_atoms_when_clean_eV": 0.79, "largest_move_of_a_slab_atom_Å": 0.32, "wavenumbers_cm-1": "113i 8i 43 82 186 189 316 527 556 563 826 1271"}}, "notes": ["HBr* has no energy, as it relaxed to Br* + H*."], "doubts": ["Some of these results are doubtful; see the notes after them."], "notes_on_the_results": {"doubts": ["No minimum was found for HBr on this face, so the barrier leaves out the products. With HBr as a gas they lie 2.57 eV above the reactants in rev-vdW-DF2, and 0.55 eV above this top, so freeing it takes at least that much more."]}, "run_times": ["a search for a fragment's poses with the learned potential PET-MAD (99 atoms): 267 s on 16 vCPUs (AMD EPYC).", "a search for a step's saddles with the learned potential PET-MAD (100 atoms): 1,791 s on 16 vCPUs (AMD EPYC).", "rev-vdW-DF2 search for a saddle and its ends in our DFT code, with the learned potential PET-MAD choosing the steps (100 atoms): 320 s on 16 vCPUs (AMD EPYC).", "rev-vdW-DF2 relaxation of a slab in our DFT code (96 atoms): 72 s on 16 vCPUs (Intel Xeon).", "rev-vdW-DF2 single point on a slab in our DFT code, with a search for lower electronic states, 3 runs (96 to 100 atoms): 50 to 317 s each on 16 vCPUs (AMD EPYC, Intel Xeon).", "r²SCAN+rVV10 single point on a slab in our DFT code, with a search for lower electronic states, 2 runs (96 to 100 atoms): 131 to 354 s each on 16 vCPUs (AMD EPYC, Intel Xeon).", "optB88-vdW single point on a slab in our DFT code, with a search for lower electronic states, 2 runs (96 to 100 atoms): 50 to 105 s each on 16 vCPUs (AMD EPYC, Intel Xeon).", "RPBE single point on a slab in our DFT code, with a search for lower electronic states, 2 runs (96 to 100 atoms): 43 to 47 s each on 16 vCPUs (AMD EPYC, Intel Xeon).", "rev-vdW-DF2 force constants of an adsorbate by finite differences in our DFT code (100 atoms): 370 s on 16 vCPUs (AMD EPYC)."]}